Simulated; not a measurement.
{"formula": "Cr2GeVS6", "space_group": "R3", "property": "band gap", "method": {"name": "HSE06, without phonons or spin–orbit coupling", "program": "dft", "known_error": "In our tests on 44 magnetic insulators of 3d metals, HSE06 missed the measured gap, mostly an edge of absorption, by 0.7 eV on average, and was usually too wide."}, "notes": ["Whether the gap is direct is judged in the zone of the magnetic cell, which is twice as large as the crystal's primitive cell and folds its bands.", "HSE06 can open a false gap in a magnetic chalcogenide, pnictide or intermetallic compound of V, Cr, Fe, Co or Ni that is really a metal, or make a real gap far too wide: in one of our tests three times the measured one.", "The remaining notes are on the crystal's structure and ground state.", "r²SCAN can choose the wrong magnetic order, or give one to a crystal that really has none."], "caution": "The crystal's structure or ground state is in some doubt; see the notes after the results.", "structure": {"cell": {"a": 6.077, "c": 16.396}, "sites": [["Cr", "3a", 0, 0, 0], ["Cr", "3a", 0, 0, 0.5012], ["Ge", "3a", 0, 0, 0.1926], ["V", "3a", 0, 0, 0.6907], ["S", "9b", 0.0086, 0.6967, 0.0944], ["S", "9b", 0.0071, 0.3134, 0.5933]], "relaxed_in": "r²SCAN", "starting_structure": "a calculated one from the Alexandria database"}, "values": {"band_gap_eV": 1.03, "gap_type": "indirect", "least_direct_gap_eV": 1.12}, "ground_state": {"method": "r²SCAN", "program": "dft", "energy_above_hull_meV_per_atom": 83, "band_gap_eV": 0.31, "magnetic_order": "antiferromagnetic"}, "notes_on_the_results": {"notes": ["The remaining notes are on the crystal's structure and ground state.", "In its magnetic order, a distortion strains the crystal by up to 0.5% and shifts atoms by up to 0.02 Å, which is averaged out in the structure that is given."]}, "run_times": {"this_property": ["HSE06 single point with band energies (20 atoms, 24 k-points, bands at 6 k-points, spin-polarised): 1.7 min on 16 vCPUs (AMD EPYC)."]}}